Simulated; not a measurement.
{"formula": "NaAlVF6", "space_group": "P-31c", "property": "band gap", "method": {"name": "HSE06, without phonons or spin–orbit coupling", "program": "dft", "known_error": "In our tests on 44 magnetic insulators of 3d metals, HSE06 missed the measured gap, mostly an edge of absorption, by 0.7 eV on average, and was usually too wide."}, "notes": ["Whether the gap is direct is judged in the zone of the magnetic cell, which is twice as large as the crystal's primitive cell and folds its bands.", "Excitations within a partly filled d shell can absorb light far below this gap.", "The remaining notes are on the crystal's structure and ground state.", "r²SCAN+U can choose the wrong magnetic order, or give one to a crystal that really has none."], "caution": "The crystal's structure or ground state is in some doubt; see the notes after the results.", "values": {"band_gap_eV": 4.31, "gap_type": "indirect", "least_direct_gap_eV": 4.34, "sizes_of_the_largest_moments_within_atomic_spheres_μB": {"V": 2.29}}, "structure": {"cell": {"a": 5.201, "c": 9.402}, "sites": [["Na", "2b", 0, 0, 0], ["Al", "2c", "1/3", "2/3", 0.25], ["V", "2d", "2/3", "1/3", 0.25], ["F", "12i", 0.0393, 0.3811, 0.1426]], "relaxed_in": "r²SCAN+U (U = 1 eV on V)", "starting_structure": "a calculated one from the Alexandria database"}, "ground_state": {"method": "r²SCAN+U", "program": "dft", "energy_above_hull_meV_per_atom": 16, "band_gap_eV": 3.37, "magnetic_order": "antiferromagnetic", "kind_of_order_is_decided_in_this_method": false}, "notes_on_the_results": {"notes": ["The remaining notes are on the crystal's structure and ground state.", "The magnetic order is undecided, since the lowest states are too close to rank with confidence.", "The gap depends on the order: in r²SCAN+U and on the same k-points, another state, with a net moment of 3.0 μB per formula unit, has a gap that is 0.14 eV narrower."]}, "run_times": {"this_property": ["HSE06 single point with band energies (36 atoms, 12 k-points, bands at 7 k-points, spin-polarised): 3.4 min on 16 vCPUs (Intel Xeon)."]}}